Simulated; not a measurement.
{"step": "Al(C2H5)2* + NiCl2* → Al(C2H5)2Cl* + NiCl*", "face": "Ni₂Al₃(10-11)", "about": "Part of a network of reactions for the thermal atomic layer deposition of Ni2Al3 on itself. The slab was cut from the crystal at rev-vdW-DF2's lattice (a = 4.023, c = 4.895 Å), and is 8.5 Å thick, with its lowest 56% of atoms held and Al outermost. In rev-vdW-DF2 it had the lowest surface energy of 27 endings of 9 low-index faces that aren't polar, each in its smallest cell, at chemical potentials midway between those of the film's equilibria with its two neighbouring solids. In rev-vdW-DF2's tests of this slab with Cl, CO and an adatom, a finer k-mesh than the energies' moved an energy of adsorption by up to 0.01 eV (0.9%), a wider cell (where the site was the same) by 0.01 eV (0.9%), and more held layers by 0.04 eV (2.9%), where the percentages are of those energies' mean size.", "method": "Plane-wave PAW DFT in our DFT code. rev-vdW-DF2 made the structures and vibrations, from starts that learned potentials proposed, and r²SCAN+rVV10, optB88-vdW and RPBE are single points on those structures. optB88-vdW is close kin to rev-vdW-DF2, so their agreement shows little, and RPBE has no dispersion, so it binds large fragments too weakly. A star marks what is adsorbed. Each fragment is alone in its cell on a clean face, where a film that grows is crowded and rough. Energies are electronic, with no zero-point energy unless they say so. The slab is Al60Ni30, with its lowest 50 atoms held, in a cell of 1.21 nm² by 27.5 Å, with a dipole correction. Its k-mesh is 2×2 shifted for structures and 3×3 for energies, which are extrapolated from a Gaussian smearing of 0.2 eV. Each energy had a search for lower electronic states. rev-vdW-DF2's also tested for a magnet, and the other methods have spin only where it found one. Wavenumbers are with the slab held still, so by the reduced mass the stretch of a bond to one of its atoms is too low, by up to about half where that atom is much the lighter. Reactants and products are each at their lowest found, and apart, from runs that aren't among those timed here. For a metal complex that any cycle doses, a whole silane, H2, O2, O3 and N2O, that is only among the forms in which it lands from the gas. Atoms count as bonded within 1.22 times the sum of their covalent radii plus 0.1 Å, and hollows of different stacking aren't told apart.", "search": "The learned potential PET-MAD began 18 scans and 40 guesses with the bonds half made, and refined the lowest, which it also tried at 24 other places. Another learned potential climbed from 32 copies of the lowest tops. DFT tried 3 of the lowest paths, and a lower one may exist. Moves between sites and conformers are taken to be faster than the step. One calculator jumped between all these structures, which is the likely cause of any warning on its trajectory's energy.", "known_errors": ["Against 15 barriers of small molecules on Ru, Rh, Ir and NiAl, derived from measurements (three are those of functionals that match molecular beams, one of them RPBE), the mean absolute error was 0.41 eV (46% of the mean size) in rev-vdW-DF2, 0.50 (55%) in r²SCAN+rVV10, 0.35 (39%) in optB88-vdW and 0.16 (18%) in RPBE. On average rev-vdW-DF2 put the 7 from the gas 0.56 eV (77%) too low, the 5 splittings on the surface 0.29 eV (31%) too low and the 3 recombinations 0.28 eV (22%) too high. In rev-vdW-DF2, 29 differences between them of over 0.2 eV (0.87 on average) were 58% off, and 86% had the right sign. So rev-vdW-DF2 missed our pass mark (0.2 eV and 25%, with differences under 50% off and 85% right in sign). RPBE met it. Trends between faces are barely tested. No measured case had a halogen, a precursor or a large ligand, or was on Mo or a silicide.", "In all 26 whole reactions that were checked against tabulated enthalpies (of metal halides, carbonyls and RuO₄), all four methods put the way from the gaseous precursor to the film too far uphill, by a mean 1.6 to 1.9 eV a molecule (47% to 57% of the mean size). Their spread doesn't show this error, and how it's shared among the steps is unknown.", "A random 162 steps were searched again on PET-MAD alone, about three times as hard and from another seed. In rev-vdW-DF2 its top was over 0.1 eV lower (about 14% of a typical barrier) in 24, and that much higher in 11. Only 10 of the lower ones were converged saddles that lead to the products, and those were at most 0.5 eV lower.", "As a test of the program alone, VASP made r²SCAN+rVV10 single points on the same structures for 1099 steps of smaller fragments without spin. Its barriers differed from our DFT code's by a mean 0.004 eV (0.6% of their mean size), and by at most 0.03."], "outcome": "The top is a saddle that was converged on DFT's forces, with a negative curvature along its mode. DFT relaxations from its two sides gave the structures before and after it. Those could stop at 0.05 eV/Å, so either may be a shelf and no true minimum. It's the highest point of a path of several stages, not all of which DFT followed.", "top_above_the_reactants_eV": {"r²SCAN+rVV10": 0.79, "optB88-vdW": 0.45, "RPBE": 0.46}, "reaction_energy_eV": {"rev-vdW-DF2": -0.09, "r²SCAN+rVV10": 0.15, "optB88-vdW": -0.2, "RPBE": -0.13, "range": "0.35 eV, 246% of their mean size (0.35 eV without RPBE)", "signs": "differ"}, "rates": {"about": "By transition-state theory, at kT/h over the highest in free energy of the top and the two sides, with no tunnelling, diffusion or count of equivalent paths. Where two fragments meet, a constant is per site, and is to be multiplied by both coverages. The adsorbate's atoms vibrate harmonically on a rigid slab, with imaginary modes and those under 50 cm⁻¹ raised to that, which understates the entropy of what is loosely bound.", "°C": [200, 300, 400], "forward": {"rev-vdW-DF2_zero_point_change_to_the_top_eV": 0.0, "rev-vdW-DF2_prefactor_over_the_top_at_300_°C_per_s": "1.5e+13", "log10_rate_constant_per_s": {"rev-vdW-DF2": [7.2, 8.2, 9.0], "r²SCAN+rVV10": [4.7, 6.2, 7.3], "optB88-vdW": [8.3, 9.2, 9.8], "RPBE": [8.3, 9.1, 9.8], "range": [3.6, 3.0, 2.5], "range_without_RPBE": [3.6, 3.0, 2.5]}}, "backward": {"rev-vdW-DF2_zero_point_change_to_the_top_eV": 0.01, "rev-vdW-DF2_prefactor_over_the_top_at_300_°C_per_s": "8.9e+12", "log10_rate_constant_per_s": {"rev-vdW-DF2": [5.9, 7.2, 8.0], "r²SCAN+rVV10": [6.0, 7.3, 8.1], "optB88-vdW": [5.9, 7.1, 8.0], "RPBE": [6.6, 7.7, 8.5], "range": [0.7, 0.6, 0.5], "range_without_RPBE": [0.1, 0.2, 0.1]}}}, "in_rev-vdW-DF2": {"apart": {"Al(C2H5)2*": "Al to 4 Al; C to 1 Al", "NiCl2*": "Ni to 4 Al; Cl to 1 Al (×2)", "Al(C2H5)2Cl*": "Al to 1 Al; Cl to 1 Al", "NiCl*": "Ni to 4 Al; Cl to 1 Al"}, "along_the_path": {"before": {"eV_against_the_top_on_the_structures_mesh": -0.37, "parting_Ni16–Cl17_Å": 2.34, "forming_Al1–Cl17_Å": 4.53, "bonded": "Al to 4 Al; Ni to 4 Al; Cl to 1 Al (×2)"}, "top": {"eV_against_the_top_on_the_structures_mesh": 0.0, "parting_Ni16–Cl17_Å": 2.35, "forming_Al1–Cl17_Å": 3.21, "bonded": "Al to 1 Al; Ni to 4 Al; Cl to 1 Al (×2)"}, "after": {"eV_against_the_top_on_the_structures_mesh": -0.22, "parting_Ni16–Cl17_Å": 2.37, "forming_Al1–Cl17_Å": 2.45, "bonded": "Al to 1 Al; Ni to 4 Al; Cl to 1 Al (×2)"}}, "at_the_top": {"bonds_to_the_slab_Å": {"Al1–Al(s)": [2.57], "Ni16–Al(s)": [2.35, 2.37, 2.38, 2.38], "Cl17–Al(s)": [2.37], "Cl18–Al(s)": [2.31]}, "own_bonds_Å": {"Al1–C2": 2.0, "C2–C5": 1.54, "Al1–C9": 1.99, "C9–C12": 1.54, "Ni16–Cl17": 2.35, "Ni16–Cl18": 2.37}, "bader_charge_e": "not given, as its basins were doubtful", "work_function_eV": {"clean": 3.87, "with_it": 4.5}, "largest_move_of_a_slab_atom_Å": 0.42, "wavenumbers_cm-1": "44i 21 40 45 58 64 68 78 90 103 108 122 143 158 163 194 199 201 236 257 260 308 512 565 607 611 890 898 922 930 965 967 1154 1161 1207 1213 1358 1362 1384 1394 1441 1446 1451 1455 2887 2904 2910 2921 2924 2939 2960 2977 2980 2992", "structure_Å": "Al1 0.00 0.00 2.64; C2 -1.85 0.01 3.40; H3 -2.24 -1.03 3.35; H4 -2.54 0.61 2.78; C5 -1.87 0.51 4.85; H6 -1.54 1.56 4.92; H7 -2.88 0.46 5.28; H8 -1.21 -0.09 5.50; C9 1.44 -0.72 3.80; H10 1.52 -0.07 4.69; H11 2.42 -0.65 3.29; C12 1.18 -2.17 4.24; H13 1.16 -2.86 3.38; H14 1.96 -2.55 4.93; H15 0.21 -2.28 4.76; Ni16 0.84 4.94 1.45; Cl17 -0.27 3.20 2.58; Cl18 1.93 6.73 2.55; Al(s) 0.56 0.45 0.17; Al(s) -0.72 5.88 -0.08; Al(s) 2.40 4.02 -0.08; Al(s) 1.88 6.70 0.24; Al(s) -0.20 3.23 0.21"}}, "run_times": ["a search for a fragment's poses with the learned potential PET-MAD (105 atoms): 1,145 s on 16 vCPUs (AMD EPYC).", "a search for a step's saddles with the learned potential PET-MAD (108 atoms): 1,555 s on 16 vCPUs (Intel Xeon).", "rev-vdW-DF2 search for a saddle and its ends in our DFT code, with the learned potential PET-MAD choosing the steps, 2 runs (108 atoms): 552 to 3,677 s each on 16 vCPUs (Intel Xeon).", "rev-vdW-DF2 relaxation of a slab in our DFT code (90 atoms): 31 s on 16 vCPUs (AMD EPYC).", "rev-vdW-DF2 single point on a slab in our DFT code, with a search for lower electronic states, 3 runs (90 to 108 atoms): 22 to 587 s each on 16 vCPUs (AMD EPYC, Intel Xeon).", "r²SCAN+rVV10 single point on a slab in our DFT code, with a search for lower electronic states, 2 runs (90 to 108 atoms): 133 to 209 s each on 16 vCPUs (AMD EPYC, Intel Xeon).", "optB88-vdW single point on a slab in our DFT code, with a search for lower electronic states, 2 runs (90 to 108 atoms): 123 to 154 s each on 16 vCPUs (Intel Xeon).", "RPBE single point on a slab in our DFT code, with a search for lower electronic states, 2 runs (90 to 108 atoms): 73 to 205 s each on 16 vCPUs (Intel Xeon).", "searches for saddles and their ends with a learned potential, and not DFT (108 atoms): 35 s on one shared H100.", "rev-vdW-DF2 force constants of an adsorbate by finite differences in our DFT code, 3 runs (108 atoms): 627 to 773 s each on 16 vCPUs (AMD EPYC, Intel Xeon)."]}